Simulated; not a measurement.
{"formula": "Ba2PdO2F2", "space_group": "I4/mmm", "property": "Bader charges", "method": {"name": "r²SCAN, with Bader's analysis of the density", "program": "our DFT code", "known_error": "In our tests on over 100 crystals, our DFT code's and VASP's mean charges of an element differed by 0.01 e in the median, and by about 0.3 e at most, in perchlorates, where our DFT code's match a calculation with all the electrons."}, "notes": ["A Bader charge is not an oxidation state: in a salt it's usually smaller, and in an alloy it also counts how the atoms share the space.", "Our own script averages the atoms' charges, and gives any maximum of the density on a bond between two like atoms of a non-metal or metalloid to those atoms.", "Electrons between the atoms, as in an electride, count as an atom's unless the density has a maximum there.", "The remaining notes are on the crystal's structure and ground state.", "Without a U, r²SCAN can turn an insulating oxide or halide with moments into a metal.", "r²SCAN can give a metal moments that are too large, or that the real one lacks, and can choose the wrong order."], "structure": {"cell": {"a": 4.158, "c": 14.028}, "sites": [["Ba", "4e", 0, 0, 0.3653], ["Pd", "2a", 0, 0, 0], ["O", "4c", 0, 0.5, 0], ["F", "4d", 0, 0.5, 0.25]], "relaxed_in": "r²SCAN", "starting_structure": "a measured one from the Crystallography Open Database"}, "values": {"mean_charges_e": {"Ba": 1.63, "Pd": 0.77, "O": -1.16, "F": -0.85}, "mean_basin_volumes_Å3": {"Ba": 22.8, "Pd": 19.8, "O": 12.6, "F": 15.3}}, "ground_state": {"method": "r²SCAN", "program": "our DFT code", "energy_above_hull_meV_per_atom": 66, "magnetic_order": "ferromagnetic", "kind_of_order_is_decided_in_this_method": false}, "run_times": {"this_property": ["Our DFT code, r²SCAN single point with Bader charges (7 atoms, 800 k-points, spin-polarised): 46 s on 4 vCPUs (AMD EPYC)."]}}